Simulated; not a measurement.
{"formula": "Sr3IrZn2", "space_group": "Pnma", "property": "Mössbauer parameters", "of": {"nucleus": "193Ir"}, "method": {"name": "r²SCAN", "program": "dft", "known_error": "These runs use's own PAW data, which differ from the ground state's."}, "notes": ["Spin–orbit coupling is left out, which can move the gradients at and beside Ir. In our tests it moved some heavy elements' by next to nothing, and Bi's in Bi₂Se₃ by over half."], "structure": {"cell": {"a": 12.685, "b": 4.38, "c": 12.986}, "sites": [["Sr", "4c", 0.0618, 0.25, 0.1276], ["Sr", "4c", 0.2164, 0.25, 0.7933], ["Sr", "4c", 0.3893, 0.25, 0.0488], ["Ir", "4c", 0.1265, 0.25, 0.3673], ["Zn", "4c", 0.289, 0.25, 0.4792], ["Zn", "4c", 0.4619, 0.25, 0.8164]], "relaxed_in": "r²SCAN", "starting_structure": "a calculated one from the Alexandria database"}, "values": {"sites": {"Ir": {"isomer_shift_mm_per_s": 1.49, "quadrupole_splitting_mm_per_s": 1.87, "Vzz_1e21_V_per_m2": 12.0, "asymmetry": 0.23, "Vzz_axis": "at 87° to its shortest bond (to Zn)"}}}, "ground_state": {"method": "r²SCAN", "program": "dft", "energy_above_hull_meV_per_atom": 0, "magnetic_order": "none"}, "notes_on_the_results": {"notes": ["The parameters are for atoms at rest. Velocities are for the γ ray of 73 keV. The splitting has the sign of eQVzz, for the ground level's tabulated quadrupole moment Q of +751 mb (Stone, IAEA, INDC(NDS)-0833, 2021).", "By Löwdin's projections in the DFT code, Ir's d orbitals hold 8.46 electrons, and dxy + dx²−y² − (dxz + dyz)/2 − dz² is −0.04, with z along the axis of Vzz. These counts move charge from anions to cations, so they compare only between sites with like neighbours, and to about 0.03 electron. A positive imbalance makes Vzz more positive, but uneven p orbitals, which aren't counted, often outweigh it.", "The isomer shift is against Ir metal, from the density at the nucleus by a straight line that is fitted to the measured shifts of 7 sites. So few sites make the known error itself unsure, and five of them are complex ions, which we calculated in salts of our own choice."]}, "run_times": {"this_property": ["r²SCAN single point with electric field gradients (24 atoms, 288 k-points): 1.8 min on 16 vCPUs (Intel Xeon).", "r²SCAN single point with electric field gradients on a coarser k-mesh as a check (24 atoms, 126 k-points): 2.2 min on 4 vCPUs (Intel Xeon).", "r²SCAN single point (24 atoms, 126 k-points): 45 s on 16 vCPUs (AMD EPYC).", "Together these used 49 vCPU-minutes."]}}